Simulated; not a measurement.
{"formula": "ZnSiO3", "space_group": "C2/c", "property": "point defect", "of": {"defect": "Zn vacancy", "site": ["Zn", "4e", 0, 0.766, 0.25]}, "method": {"name": "r²SCAN supercell at one k-point, searched from several starting structures in PBEsol, corrected for its size, and set against HSE06's band edges", "program": "VASP 6.6.1, with our DFT code for the band edges and the permittivity, and pydefect 0.10.1 for the correction", "known_error": "This sort of defect wasn't checked systematically, but donors' levels deeper than 0.1 eV were 0.4 eV from measured ones on average, and anion vacancies' 0.6 eV, and localised holes were up to 0.8 eV too deep; formation energies were 0.5 eV off for Schottky and Frenkel pairs, nearly all in halides, and a like calculation of neutral oxygen vacancies was 0.8 eV off."}, "notes": ["The remaining notes are on the crystal's structure and ground state.", "The measured crystal that matches it was made under high pressure, and may be only metastable at normal pressure.", "The gap in r²SCAN is typically 20 to 30% too narrow, by our tests."], "caution": "Some of these results are doubtful; see the notes after them.", "structure": {"cell": {"a": 9.8, "b": 9.204, "c": 5.294, "beta": 111.72}, "sites": [["Zn", "4e", 0, 0.109, 0.25], ["Zn", "4e", 0, 0.766, 0.25], ["Si", "8f", 0.1976, 0.4154, 0.2334], ["O", "8f", 0.1207, 0.2606, 0.1253], ["O", "8f", 0.1231, 0.0865, 0.644], ["O", "8f", 0.1448, 0.4735, 0.4737]], "relaxed_in": "r²SCAN", "starting_structure": "a measured one from the Crystallography Open Database"}, "values": {"host_band_gap_eV": 5.54, "stable_charges": [3, 2, -1, -2], "transition_levels": [{"charges": "+3/+2", "above_valence_band_eV": 0.16, "below_conduction_band_eV": 5.39}, {"charges": "+2/-1", "above_valence_band_eV": null, "below_conduction_band_eV": null}, {"charges": "-1/-2", "above_valence_band_eV": 2.29, "below_conduction_band_eV": 3.25, "kind": "hole localised at the defect"}], "formation_energy_with_fermi_level_at_valence_band_top_eV": {"+3": null, "+2": null, "+1": 3.9, "0": 4.88, "-1": 5.08, "-2": 7.37}, "formation_energy_with_fermi_level_in_mid_gap_eV": 1.83, "growth_for_these_energies": {"favours_the_defect": "most", "chemical_potentials_from_elements_at_0_K_eV": {"Zn": -2.29}, "in_equilibrium_with": ["the phases into which the crystal would decompose, in its place", "O₂ gas at 1000 K and 1 bar", "solid SiO₂ from the Materials Project", "solid Zn₂SiO₄ from the Materials Project"]}, "opposite_growth": {"chemical_potentials_from_elements_at_0_K_eV": {"Zn": 0.0}, "in_equilibrium_with": ["the phases into which the crystal would decompose, in its place", "elemental Zn"], "adds_to_formation_energy_eV": 2.29}, "unpaired_electrons": {"+3": 1, "+2": 0, "-1": 1, "-2": 0}, "capture_of_a_carrier": {"charge_before": -1, "captures": "electron", "zero_phonon_line_eV": 3.25, "relaxation_energy_eV": 1.4, "mean_phonon_energy_meV": 78, "huang_rhys_factor": 17.9, "classical_barrier_to_nonradiative_capture_eV": 0.61, "emission_peak_if_radiative_eV": 1.85, "emission_width_at_300_K_eV": 0.82}}, "ground_state": {"method": "r²SCAN", "program": "our DFT code", "energy_above_hull_meV_per_atom": 28, "magnetic_order": "none"}, "notes_on_the_results": {"notes": ["Charges from +4 to −2 were calculated, in a supercell of 80 atoms whose images lie 9.8 Å apart. There, at one mean-value k-point, away from Γ, VASP relaxed 35 defect structures with PBEsol, and then, with r²SCAN, the best at each charge that the defect held. A relaxation stops, often at its first step in the second functional, once it is predicted to gain under 4 meV more in the first or 8 meV in the second, and that gain is counted. One that runs out of steps may have up to 50 meV left. The size correction (after Kumagai and Oba) uses a static permittivity of 6.1 to 9.9 by axis. Of two sites it is on the one that is lowest at a charge of −2, by 0.50 eV in PBEsol. Its other charges were started only there, and on another site its levels may differ.", "Aligned by the mean electrostatic potential, HSE06's valence-band top lies 0.98 eV below r²SCAN's, and its conduction-band bottom 0.37 eV above r²SCAN's, whose gap is 4.19 eV with the supercell's settings. Unless it is said below, a deep level stays put while those edges move, so its depth changes by that edge's shift.", "The level (+2/−1) isn't settled, since if the localised hole comes out too deep, it comes out too near the valence band. At the level (−1/−2) the hole is localised on a single O (one with 1 Si and 1 Zn neighbours). Its energy is taken from the orbital that it empties, in the distorted cell with that orbital filled, since r²SCAN would spread it out, and moves with the valence-band top from r²SCAN to HSE06.", "At a charge of −2, its 4 nearest O (at first 1.91 to 2.03 Å away) move by up to 0.4 Å outwards. At a charge of +2, one O atom nearby moves 2.5 Å, into the empty site, and then has 2 O at 1.47 to 1.52 Å. At a charge of +3, with one unpaired electron and 92% of the atoms' spin on two O, one O atom nearby moves 1.7 Å, into the empty site, and then has 1 O at 1.25 Å, while one other O atom moves 1.7 Å, and 3 atoms have between them formed 2 O–O bonds of 1.25 to 1.58 Å. At a charge of −1 the defect has the localised hole. 84% of its orbital is on one O. The O's bond to Si, of 1.57 Å, lengthens by 0.09 Å, and its bond to Zn, of 1.91 Å, lengthens by 0.19 Å. The angle between those two bonds opens from 132° to 142°.", "At a charge of 0 it or the atoms near it can rearrange, but the best such structure that was found misses being stable by 0.68 eV where it comes nearest: one O atom nearby moves 1.3 Å, and then has 1 O at 1.51 Å and 1 Si at 1.72 Å, while one other O atom moves 0.7 Å towards the site.", "These energies put the crystal 28 meV per atom above its competing phases of other formulas, which is within the functional's error, so it is taken as level with them, which narrows the chemical potentials' range or fixes them.", "At a charge of −1 the defect can capture an electron from the conduction-band bottom, which frees 3.25 eV. The atoms then move, by 3.3 amu^½ Å in mass-weighted distance, and give 1.40 eV to phonons, so the emission peaks at 1.85 eV. Of that relaxation, 0.42 eV is the correction for the cell's size, mostly for the ions' polarisation beyond it. The motion and its forces are only those within the cell. By the forces that set off that motion, the phonons' mean energy is 78 meV, and so the Huang–Rhys factor is 18. That makes the band 0.78 eV wide at half its height in the cold, and 0.82 eV at 300 K. The two states' parabolas cross 0.61 eV up, which is the classical barrier to capture without light. Any error in HSE06's gap passes into these energies. Stiff modes rule the phonons' mean energy, so the Huang–Rhys factor is a lower bound. In our tests in GaN, this method's emission peaks were 0.15 to 0.9 eV too low.", "At a charge of +4, +1 and 0 at least one starting structure didn't settle, or rearranged the whole cell, and is left out. At a charge of 0 or above, the vacancy's holes can bond the anions around it in many ways. So further starting structures brought those anions together, or moved one towards the empty site. The most promising new structures, if any, were also relaxed in r²SCAN, and count where it finds them clearly lower. A still lower one isn't ruled out. That near the valence-band top, and at so high a charge, (+3/+2) may not lie in the gap at all, given the error of the correction for the cell's size.", "Where this defect's charge is +3, +2 or +1, an atom has left its site, or a carrier lies some way off, so the defect has no clear centre. The size correction's point charge is then put at whichever of several places, among the defect's parts, makes the correction largest. One point charge describes so extended a defect only roughly, so those energies and their levels are less sure.", "By this method a hole also traps itself in the perfect crystal, by 0.60 eV, so no more than the rest of its depth binds it to the defect.", "O₂ is taken as no richer than at 1000 K and 1 bar, and all else is at 0 K. With the Fermi level less than 1.86 eV below the conduction-band bottom its energy is below zero, so it would form until it had pushed the Fermi level back.", "The size correction reaches 1.5 eV, so the energy at a charge of +3 is less sure. The level (+3/+2) lies inside r²SCAN's own valence band, and would leave the gap if it moved with that edge to HSE06's. By this method, the last hole at a charge of +3 is bound hardly more deeply, if at all, than one that traps itself in the perfect crystal, which gains 0.60 eV with its self-interaction avoided. So it may belong or pass to the host, and that charge may not be stable. Only the nearest neighbours are listed, so longer bonds may be left out. HSE06 often makes so wide a gap too narrow, by a few tenths of an eV or, in the widest, by over 2 eV, so levels may lie further from one edge or both than is given, and one just inside the true gap may be missed. The edges' error also passes into the formation energies of charged states, and of those with a shallow or localised carrier.", "At one or more charges, the potentials at the distant atoms, on which the correction for the supercell's size is aligned, disagree among themselves. So that correction is unusually uncertain there, and the values that it's likeliest to spoil aren't given."]}, "run_times": {"this_property": ["Our DFT code, r²SCAN single point (20 atoms, 45 k-points): 14 s on 4 vCPUs (Intel Xeon Platinum 8259CL).", "Our DFT code, HSE06 single point with band energies (20 atoms, 24 k-points, bands at 1 k-point): 40 s on 16 vCPUs (AMD EPYC).", "Our DFT code, r²SCAN single point with band energies (20 atoms, 90 k-points, bands at 4 k-points): 15 s on 4 vCPUs (AMD EPYC).", "Our DFT code, r²SCAN DFPT Γ-point phonons, permittivity and Born charges with their ground state (20 atoms, 45 k-points, further k-points of its own for the field's response): 4 s on one H100 GPU.", "pydefect, finite-size charge corrections, 40 runs: 2 to 5 s each on 4 vCPUs (AMD EPYC), summing to 1.7 min.", "Its runs, timed or not, include those on the perfect crystal, and any on an element, but not those behind its hull of competing phases."]}}